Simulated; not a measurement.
{"formula": "Ba5PdAg2O", "space_group": "Cmc2_1", "property": "electric field gradients and quadrupole couplings", "method": {"name": "r²SCAN", "program": "dft", "known_error": "In our tests on 74 crystals, 83 quadrupole couplings of various elements lay typically 10% from the measured ones, and within 25% four times in five, though small ones can be far off."}, "notes": ["The gradients are for atoms at rest. Vzz is the tensor's principal value of largest size. A coupling is the size of eQVzz/h, for the isotope's tabulated quadrupole moment Q (Stone, IAEA, INDC(NDS)-0833, 2021). A site's number counts its element's sites in the structure's order."], "structure": {"cell": {"a": 4.586, "b": 20.247, "c": 14.324}, "sites": [["Ba", "4a", 0, 0.0047, 0], ["Ba", "4a", 0, 0.1574, 0.2509], ["Ba", "4a", 0, 0.174, 0.6161], ["Ba", "4a", 0, 0.2055, 0.9181], ["Ba", "4a", 0, 0.4671, 0.2272], ["Pd", "4a", 0, 0.3098, 0.2717], ["Ag", "4a", 0, 0.3713, 0.5707], ["Ag", "4a", 0, 0.3844, 0.9203], ["O", "4a", 0, 0.0501, 0.6486]], "relaxed_in": "r²SCAN", "starting_structure": "a calculated one from the Alexandria database"}, "values": {"sites": {"Ba1": {"Vzz_1e21_V_per_m2": -7.94, "asymmetry": 0.06, "isotope": "137Ba", "quadrupole_coupling_size_MHz": 45.3, "highest_NQR_line_MHz": 22.7}, "Ba2": {"Vzz_1e21_V_per_m2": -5.46, "asymmetry": 0.71, "isotope": "137Ba", "quadrupole_coupling_size_MHz": 31.2, "highest_NQR_line_MHz": 16.9}, "Ba3": {"Vzz_1e21_V_per_m2": -10.3, "asymmetry": 0.09, "isotope": "137Ba", "quadrupole_coupling_size_MHz": 58.8, "highest_NQR_line_MHz": 29.5}, "Ba4": {"Vzz_1e21_V_per_m2": 4.33, "asymmetry": 0.63, "isotope": "137Ba", "quadrupole_coupling_size_MHz": 24.7, "highest_NQR_line_MHz": 13.1}, "Ba5": {"Vzz_1e21_V_per_m2": -17.3, "asymmetry": 0.13, "isotope": "137Ba", "quadrupole_coupling_size_MHz": 98.8, "highest_NQR_line_MHz": 49.5}, "Pd": {"Vzz_1e21_V_per_m2": null}, "Ag1": {"Vzz_1e21_V_per_m2": -2.34, "asymmetry": 0.6}, "Ag2": {"Vzz_1e21_V_per_m2": -6.23, "asymmetry": 0.59}, "O": {"Vzz_1e21_V_per_m2": -1.05, "asymmetry": 0.02, "Vzz_axis": "towards a neighbouring Ba", "isotope": "17O", "quadrupole_coupling_size_MHz": 0.649, "highest_NQR_line_MHz": 0.195}}}, "ground_state": {"method": "r²SCAN", "program": "dft", "energy_above_hull_meV_per_atom": 48, "magnetic_order": "none"}, "notes_on_the_results": {"notes": ["In 10²¹ V/m², Vzz comes out as −3.98 (asymmetry 0.59) at Pd. That isn't given as a value, since it's what is left of large parts that cancel, on which our codes have disagreed.", "Among the atoms of O, Vzz lies along 2 different directions.", "By Löwdin's projections, O's p orbital along the axis of Vzz holds 1.66 electrons, and the two across it 1.65 each on average. These counts move charge from anions to cations, so they compare only between sites with like neighbours, and to about 0.03 electron. In our tests an imbalance of under 0.2 electron followed the gradient poorly.", "At Ba1, Ba2, Ba3, Ba4, Ba5, Ag1 and Ag2, a coarser mesh of k-points may change the gradient by up to a quarter, or by 0.04 × 10²¹ V/m² where it is small."]}, "run_times": {"this_property": ["r²SCAN single point with electric field gradients, 2 runs (18 atoms): 37 s (144 k-points) and 64 s (432 k-points) on 16 vCPUs (AMD EPYC).", "r²SCAN single point (18 atoms, 144 k-points): 40 s on 16 vCPUs (AMD EPYC).", "Together these used 38 vCPU-minutes."]}}